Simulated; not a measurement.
{"series": "Ions by the loss of Cl from AsF₃₋ₙClₙ, in the gas", "what_changes": "the number of F ligands that Cl replaces, n", "about": "These values are gathered from the members' own records, and the series may have further members that aren't given here. A pair of members is compared in the methods that have both. The methods disagree on it if two put it in opposite orders, each by more than any stated margin, and it's otherwise too close to tell if one is within that margin. Signs are counted likewise. A percentage is null where the mean size is within the margin. Agreement between methods doesn't show that they're right.", "quantities": [{"quantity": "the threshold at 0 K of dissociative attachment, with the electron on what is lost, in eV", "methods_and_checks": ["A threshold is the least energy that an electron has to bring for the parts at rest, with no barrier or resonance calculated, and a negative one means that the step gives out energy. Single points in PySCF, in a triple-zeta basis with diffuse functions (quadruple zeta for CCSD(T)), on ωB97X-D3(BJ) structures, with a shared spin–orbit shift and, unless the value is vertical, zero-point energy. A member may never have been made. Each ion has the lowest form that any start reached. Other isomers weren't searched for, and may lie lower. Thresholds of attachment aren't checked against measurements."], "members": [{"member": "e⁻ + AsF2Cl → AsF2 + Cl⁻", "ωB97M-V": -0.11, "PBE0-D3(BJ)": -0.05, "r²SCAN-D4": -0.04, "B2GP-PLYP-D3(BJ)": -0.1, "CCSD(T)": -0.06}, {"member": "e⁻ + AsFCl2 → AsFCl + Cl⁻", "ωB97M-V": -0.28, "PBE0-D3(BJ)": -0.21, "r²SCAN-D4": -0.23, "B2GP-PLYP-D3(BJ)": -0.26, "CCSD(T)": -0.23}, {"member": "e⁻ + AsCl3 → AsCl2 + Cl⁻", "ωB97M-V": -0.44, "PBE0-D3(BJ)": -0.37, "r²SCAN-D4": -0.4, "B2GP-PLYP-D3(BJ)": -0.41, "CCSD(T)": -0.4}], "agreement": {"margin": 0.05, "all methods": {"on_each_member's_sign": {"agree": 2, "disagree": 0, "too_close_to_tell": 1}, "on_each_pair's_order": {"agree": 3, "disagree": 0}}, "PBE0-D3(BJ) against ωB97M-V": {"on_each_member's_sign": {"agree": 2, "disagree": 0, "too_close_to_tell": 1}, "on_each_pair's_order": {"agree": 3, "disagree": 0}, "mean_difference": 0.0667, "mean_absolute_difference_as_percent_of_the_mean_size": 24.1, "mean_absolute_difference_in_changes_between_members_as_percent_of_their_mean_size": 3.0}, "r²SCAN-D4 against ωB97M-V": {"on_each_member's_sign": {"agree": 2, "disagree": 0, "too_close_to_tell": 1}, "on_each_pair's_order": {"agree": 3, "disagree": 0}, "mean_difference": 0.0533, "mean_absolute_difference_as_percent_of_the_mean_size": 19.3, "mean_absolute_difference_in_changes_between_members_as_percent_of_their_mean_size": 9.1}, "B2GP-PLYP-D3(BJ) against ωB97M-V": {"on_each_member's_sign": {"agree": 3, "disagree": 0}, "on_each_pair's_order": {"agree": 3, "disagree": 0}, "mean_difference": 0.02, "mean_absolute_difference_as_percent_of_the_mean_size": 7.2, "mean_absolute_difference_in_changes_between_members_as_percent_of_their_mean_size": 6.1}, "CCSD(T) against ωB97M-V": {"on_each_member's_sign": {"agree": 3, "disagree": 0}, "on_each_pair's_order": {"agree": 3, "disagree": 0}, "mean_difference": 0.0467, "mean_absolute_difference_as_percent_of_the_mean_size": 16.9, "mean_absolute_difference_in_changes_between_members_as_percent_of_their_mean_size": 3.0}}}, {"quantity": "the threshold at 0 K of dissociative ionisation, in eV", "methods_and_checks": ["A threshold is the least energy that an electron has to bring for the parts at rest, with no barrier or resonance calculated, and a negative one means that the step gives out energy. Single points in PySCF, in a triple-zeta basis with diffuse functions (quadruple zeta for CCSD(T)), on ωB97X-D3(BJ) structures, with a shared spin–orbit shift and, unless the value is vertical, zero-point energy. A member may never have been made. Each ion has the lowest form that any start reached. Other isomers weren't searched for, and may lie lower. The check that follows covers only the members that are marked as within it. On 16 measured thresholds of dissociative ionisation (of halomethanes, three hydrides and three carbonyls), ωB97M-V is off by a mean of 0.25 eV (2.1%), which passes the limit of 3% that was set beforehand, as do its trends."], "members": [{"member": "e⁻ + AsF2Cl → AsF2⁺ + Cl + 2 e⁻", "ωB97M-V": 12.49, "PBE0-D3(BJ)": 12.63, "r²SCAN-D4": 12.68, "B2GP-PLYP-D3(BJ)": 12.46, "CCSD(T)": 12.48}, {"member": "e⁻ + AsFCl2 → AsFCl⁺ + Cl + 2 e⁻", "ωB97M-V": 12.08, "PBE0-D3(BJ)": 12.18, "r²SCAN-D4": 12.21, "B2GP-PLYP-D3(BJ)": 12.04, "CCSD(T)": 12.07}, {"member": "e⁻ + AsCl3 → AsCl2⁺ + Cl + 2 e⁻", "ωB97M-V": 11.75, "PBE0-D3(BJ)": 11.82, "r²SCAN-D4": 11.83, "B2GP-PLYP-D3(BJ)": 11.71, "CCSD(T)": 11.73}], "agreement": {"margin": 0.05, "all methods": {"on_each_member's_sign": {"agree": 3, "disagree": 0}, "on_each_pair's_order": {"agree": 3, "disagree": 0}}, "PBE0-D3(BJ) against ωB97M-V": {"on_each_member's_sign": {"agree": 3, "disagree": 0}, "on_each_pair's_order": {"agree": 3, "disagree": 0}, "mean_difference": 0.103, "mean_absolute_difference_as_percent_of_the_mean_size": 0.9, "mean_absolute_difference_in_changes_between_members_as_percent_of_their_mean_size": 9.5}, "r²SCAN-D4 against ωB97M-V": {"on_each_member's_sign": {"agree": 3, "disagree": 0}, "on_each_pair's_order": {"agree": 3, "disagree": 0}, "mean_difference": 0.133, "mean_absolute_difference_as_percent_of_the_mean_size": 1.1, "mean_absolute_difference_in_changes_between_members_as_percent_of_their_mean_size": 14.9}, "B2GP-PLYP-D3(BJ) against ωB97M-V": {"on_each_member's_sign": {"agree": 3, "disagree": 0}, "on_each_pair's_order": {"agree": 3, "disagree": 0}, "mean_difference": -0.0367, "mean_absolute_difference_as_percent_of_the_mean_size": 0.3, "mean_absolute_difference_in_changes_between_members_as_percent_of_their_mean_size": 1.4}, "CCSD(T) against ωB97M-V": {"on_each_member's_sign": {"agree": 3, "disagree": 0}, "on_each_pair's_order": {"agree": 3, "disagree": 0}, "mean_difference": -0.0133, "mean_absolute_difference_as_percent_of_the_mean_size": 0.1, "mean_absolute_difference_in_changes_between_members_as_percent_of_their_mean_size": 1.4}}}, {"quantity": "the threshold at 0 K of dissociative attachment, with the electron on what remains, in eV", "methods_and_checks": ["A threshold is the least energy that an electron has to bring for the parts at rest, with no barrier or resonance calculated, and a negative one means that the step gives out energy. Single points in PySCF, in a triple-zeta basis with diffuse functions (quadruple zeta for CCSD(T)), on ωB97X-D3(BJ) structures, with a shared spin–orbit shift and, unless the value is vertical, zero-point energy. A member may never have been made. Each ion has the lowest form that any start reached. Other isomers weren't searched for, and may lie lower. Thresholds of attachment aren't checked against measurements."], "members": [{"member": "e⁻ + AsF2Cl → AsF2⁻ + Cl", "ωB97M-V": 2.32, "PBE0-D3(BJ)": 2.4, "r²SCAN-D4": 2.5, "B2GP-PLYP-D3(BJ)": 2.33, "CCSD(T)": 2.32}, {"member": "e⁻ + AsFCl2 → AsFCl⁻ + Cl", "ωB97M-V": 1.83, "PBE0-D3(BJ)": 1.93, "r²SCAN-D4": 2.02, "B2GP-PLYP-D3(BJ)": 1.84, "CCSD(T)": 1.8}, {"member": "e⁻ + AsCl3 → AsCl2⁻ + Cl", "note": "The methods disagree on the spin of AsCl2⁻: the triplet is lower in r²SCAN-D4, by up to 0.04 eV. The relaxed AsCl2⁻ is taken as the singlet in every method.", "ωB97M-V": 1.38, "PBE0-D3(BJ)": 1.5, "r²SCAN-D4": 1.56, "B2GP-PLYP-D3(BJ)": 1.4, "CCSD(T)": 1.33}], "agreement": {"margin": 0.05, "all methods": {"on_each_member's_sign": {"agree": 3, "disagree": 0}, "on_each_pair's_order": {"agree": 3, "disagree": 0}}, "PBE0-D3(BJ) against ωB97M-V": {"on_each_member's_sign": {"agree": 3, "disagree": 0}, "on_each_pair's_order": {"agree": 3, "disagree": 0}, "mean_difference": 0.1, "mean_absolute_difference_as_percent_of_the_mean_size": 5.4, "mean_absolute_difference_in_changes_between_members_as_percent_of_their_mean_size": 4.3}, "r²SCAN-D4 against ωB97M-V": {"on_each_member's_sign": {"agree": 3, "disagree": 0}, "on_each_pair's_order": {"agree": 3, "disagree": 0}, "mean_difference": 0.183, "mean_absolute_difference_as_percent_of_the_mean_size": 9.9, "mean_absolute_difference_in_changes_between_members_as_percent_of_their_mean_size": 1.1}, "B2GP-PLYP-D3(BJ) against ωB97M-V": {"on_each_member's_sign": {"agree": 3, "disagree": 0}, "on_each_pair's_order": {"agree": 3, "disagree": 0}, "mean_difference": 0.0133, "mean_absolute_difference_as_percent_of_the_mean_size": 0.7, "mean_absolute_difference_in_changes_between_members_as_percent_of_their_mean_size": 1.1}, "CCSD(T) against ωB97M-V": {"on_each_member's_sign": {"agree": 3, "disagree": 0}, "on_each_pair's_order": {"agree": 3, "disagree": 0}, "mean_difference": -0.0267, "mean_absolute_difference_as_percent_of_the_mean_size": 1.4, "mean_absolute_difference_in_changes_between_members_as_percent_of_their_mean_size": 5.3}}}]}